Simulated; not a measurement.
{"molecule": "WO2(OMe)2", "what": "The cross section and rate for the ionisation of dimethoxodioxotungsten by electrons, with its polarisability, in the gas", "formula": "C2H6O4W", "ligands": {"OMe": "methoxo"}, "about": "Each species is calculated as one molecule in vacuum, in its lowest form found. Molecules are chosen to fill series, and some have never been made.", "series": ["The ions of MO2(OMe)2, in the gas", "The ions of WO2X2, in the gas", "The ions of WOₙ(OMe)2, in the gas", "The ions of WO2(OMe)ₙ, in the gas"], "method": {"structure": "The lowest form found of the neutral, a singlet, from starts that the learned potential OrbMol-v2 proposed. It was relaxed in ωB97X-D3(BJ), in PySCF.", "cross_section": "The binary-encounter-Bethe (BEB) model of Kim and Rudd (Phys. Rev. A 50, 3954), a formula with no fitted constant, on the binding and kinetic energies of Hartree–Fock orbitals from PySCF 2.15.1. Those are in def2-TZVP. The level with the largest share (93%) of the orbital that ωB97X-D3(BJ)'s ion lacks is moved to ωB97M-V's vertical ionisation energy, as is any that lies above that, and the others keep Hartree–Fock's energies, which are often too deep. The rates depend strongly on those levels, so they're rougher than the peak. It's the total over all the ions that a collision gives, but leaves out excitation followed by autoionisation. Orbitals of like energies are listed together. Atoms beyond Ne have that basis uncontracted, and SBKJC core potentials, after Huo and Kim (Chem. Phys. Lett. 319, 576). Ionisation from those cores is left out.", "on_G₀W₀'s_levels": "The same sum, on ωB97X-D3(BJ)'s orbitals in that basis, with their binding energies from PySCF's G₀W₀ (density-fitted, by analytic continuation), and with no level moved. Each estimates a band of the photoelectron spectrum, without spin–orbit coupling, though beyond about 20 eV a real band often breaks up into satellites. Levels that DFT puts deeper than 40 eV only keep DFT's energies, and are marked so. A level's make-up is Löwdin's, in the free atoms' orbitals.", "dipole_and_polarisability": "ωB97M-V without its VV10 term, in PySCF, with all electrons in x2c-TZVPPall and diffuse functions. The polarisability is the electronic part alone, from the dipole in small static fields."}, "checks_against_measurements": ["On 1 measured peak cross section of a transition metal's compound, BEB on Hartree–Fock's levels is off by 0.30 Å² (2.0%), but that is too few to judge. BEB on G₀W₀'s levels is off by 9.7%.", "The rates, and the cross sections away from the peak, aren't checked.", "On 23 measured first photoelectron bands of transition metals' compounds (mostly closed shells), G₀W₀ is off by a mean of 0.25 eV (2.6%) and at most 0.7 eV, which passes the limit of 5% that was set beforehand. Their deeper levels aren't checked.", "On 16 measured polarisabilities (of hydrides, halides, three metallocenes and OsO4), ωB97M-V is off by a mean of 0.31 Å³ (3.6%), which passes the limit of 6% that was set beforehand, as do its trends. It had no case like this one, so this counts as unchecked."], "doubts": ["Some of these results are doubtful; see the notes after them."], "vertical_ionisation_energy_eV": {"ωB97M-V": 10.7, "PBE0-D3(BJ)": 10.45, "r²SCAN-D4": 10.13, "B2GP-PLYP-D3(BJ)": 10.95, "CCSD(T)": 10.75}, "Hartree–Fock_orbitals_[binding_eV,kinetic_eV,electrons]": [[12.6, 61.5, 2, "moved to the ionisation energy"], [13.0, 55.3, 6], [13.6, 56.5, 2], [14.0, 53.2, 2], [14.7, 45.3, 2], [15.0, 47.0, 2], [15.9, 55.1, 4], [17.6, 36.1, 2], [18.0, 41.7, 6], [18.6, 47.1, 4], [25.8, 43.6, 4], [33.7, 81.1, 4], [37.2, 72.1, 4], [57.6, 49.7, 6], [97.8, 36.8, 2], [307.7, 436.1, 4], [560.1, 794.5, 8]], "BEB_cross_section_Å²": {"12 eV": 0.0955, "15 eV": 0.757, "20 eV": 3.21, "30 eV": 7.8, "50 eV": 12.3, "70 eV": 13.8, "100 eV": 14.2, "200 eV": 12.1, "500 eV": 7.54, "1000 eV": 4.68}, "its_peak": {"eV": 92, "Å²": 14.2}, "BEB_rate_coefficient_for_Maxwellian_electrons_m³_per_s": {"kT = 2 eV": {"value": 1.2e-16, "with_the_methods'_highest_and_lowest_ionisation_energies": [1.1e-16, 1.4e-16]}, "kT = 3 eV": {"value": 1.3e-15, "with_the_methods'_highest_and_lowest_ionisation_energies": [1.3e-15, 1.4e-15]}, "kT = 5 eV": {"value": 1.1e-14, "with_the_methods'_highest_and_lowest_ionisation_energies": [1.1e-14, 1.2e-14]}, "kT = 10 eV": {"value": 7.5e-14, "with_the_methods'_highest_and_lowest_ionisation_energies": [7.4e-14, 7.7e-14]}}, "on_G₀W₀'s_levels": {"G₀W₀_levels_[binding_eV,kinetic_eV,electrons,make-up]": [[10.9, 64.4, 2, "97% O 2p"], [11.3, 60.0, 4, "81% O 2p"], [11.6, 57.1, 2, "73% O 2p"], [11.9, 60.3, 2, "82% O 2p"], [12.4, 56.5, 2, "77% O 2p"], [13.4, 48.3, 4, "46% O 2p, 22% W 5d"], [13.8, 54.2, 4, "58% O 2p, 24% W 5d"], [16.3, 35.5, 4, "43% C 2p, 30% O 2p"], [16.3, 38.3, 2, "38% C 2p, 35% O 2p"], [16.3, 41.7, 2, "42% O 2p, 30% C 2p"], [16.9, 48.8, 4, "46% O 2p, 26% C 2p"], [22.9, 45.8, 4, "38% C 2s, 30% H 1s"], [28.0, 82.5, 4, "82% O 2s"], [31.4, 72.3, 4, "67% O 2s"], [51.4, 49.6, 6, "95% W 5p", "DFT's"], [86.9, 37.2, 2, "96% W 5s", "DFT's"], [281.5, 435.6, 4, "99% C 1s", "DFT's"], [523.5, 793.9, 8, "100% O 1s", "DFT's"]], "BEB_cross_section_Å²": {"12 eV": 0.188, "15 eV": 1.6, "20 eV": 4.96, "30 eV": 10.2, "50 eV": 15.1, "70 eV": 16.6, "100 eV": 16.8, "200 eV": 14.1, "500 eV": 8.66, "1000 eV": 5.35}, "its_peak": {"eV": 87, "Å²": 16.9}, "BEB_rate_coefficient_for_Maxwellian_electrons_m³_per_s": {"kT = 2 eV": 2.2e-16, "kT = 3 eV": 2.2e-15, "kT = 5 eV": 1.7e-14, "kT = 10 eV": 1e-13}, "agreement": "Its first level, at 10.90 eV, is 2% above ωB97M-V's vertical ionisation energy without its spin–orbit shift. Its peak is 19% above that on Hartree–Fock's levels, and its rate at kT = 3 eV is 69% above theirs."}, "in_ωB97M-V": {"dipole_moment_D": 3.42, "mean_polarisability_Å³": 11.8}, "atoms_in_ωB97X-D3(BJ)_Å": "W 0.000 0.000 0.000; O 1.678 -0.124 0.286; O -0.275 1.279 -1.096; C -1.133 -2.007 -2.005; O -0.642 -1.585 -0.742; H -0.349 -2.573 -2.531; H -2.004 -2.660 -1.844; H -1.433 -1.141 -2.617; C -0.480 0.610 2.953; O -0.867 0.342 1.614; H -0.665 1.672 3.179; H 0.588 0.384 3.105; H -1.086 -0.014 3.628", "notes_on_the_results": {"doubts": ["In the reference determinant of B2GP-PLYP-D3(BJ), WO2(OMe)2⁺ at the neutral's structure is a mixture of spins (⟨S²⟩ is 0.91, against 0.75 for a pure doublet), which makes B2GP-PLYP-D3(BJ) less sure."]}, "run_times": ["ωB97X-D3(BJ) relaxations of a neutral species, with its vibrations, and its single points in four functionals and with spin–orbit coupling, and its ions at that structure, its Hartree–Fock orbitals and its dipole in small fields, in PySCF (13 atoms): 812 s on 8 vCPUs (Intel Xeon).", "ωB97X-D3(BJ) single points of a neutral and its cation, with the neutral's Hartree–Fock orbitals and G0W0 levels, in PySCF (13 atoms): 48 s on 8 vCPUs (AMD EPYC)."]}